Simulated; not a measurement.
{"formula": "CrPt", "space_group": "P4/mmm", "property": "Bader charges", "method": {"name": "r²SCAN, with Bader's analysis of the density", "program": "our DFT code", "known_error": "In our tests on over 100 crystals, our DFT code's and VASP's mean charges of an element differed by 0.01 e in the median, and by about 0.3 e at most, in perchlorates, where our DFT code's match a calculation with all the electrons."}, "notes": ["A Bader charge is not an oxidation state: in a salt it's usually smaller, and in an alloy it also counts how the atoms share the space.", "Our own script averages the atoms' charges, and gives any maximum of the density on a bond between two like atoms of a non-metal or metalloid to those atoms.", "Electrons between the atoms, as in an electride, count as an atom's unless the density has a maximum there.", "The values leave out spin–orbit coupling.", "The remaining notes are on the crystal's structure and ground state.", "r²SCAN can give a metal moments that are too large, or that the real one lacks, and can choose the wrong order.", "r²SCAN's large moments on Cr made several metals' volumes over 5% too large in our tests."], "caution": "The crystal's structure or ground state is in some doubt; see the notes after the results.", "values": {"mean_charges_e": {"Cr": 0.96, "Pt": -0.96}, "mean_basin_volumes_Å3": {"Cr": 10.1, "Pt": 18.5}}, "structure": {"cell": {"a": 2.739, "c": 3.808}, "sites": [["Cr", "1a", 0, 0, 0], ["Pt", "1d", 0.5, 0.5, 0.5]], "relaxed_in": "r²SCAN", "starting_structure": "a calculated one from the Materials Project"}, "ground_state": {"method": "r²SCAN", "program": "our DFT code", "energy_above_hull_meV_per_atom": 0, "magnetic_order": "antiferromagnetic"}, "notes_on_the_results": {"notes": ["The remaining notes are on the crystal's structure and ground state.", "Learned potentials relaxed some other structures of this formula and put them higher, and DFT didn't calculate them, so one may still be lower."]}, "run_times": {"this_property": ["Our DFT code, r²SCAN single point with Bader charges (4 atoms, 3,456 k-points, spin-polarised): 30 s on 4 vCPUs (AMD EPYC)."]}}